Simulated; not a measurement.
{"formula": "Y2MnNi4Ge3", "space_group": "P-4m2", "property": "magnetic ground state among collinear orders", "method": {"name": "r²SCAN", "program": "dft", "known_error": "On metals of V to Ni other than oxides and halides in our tests, it told rightly whether a magnet has a net moment or is an antiferromagnet in 82 of 96, made strong magnets' net moments 14% too large on average, and gave moments to 13 of 22 that have no magnetic order. Its competing phases and elements may have used any of our builds. Put on one zero, their energies agreed within 0.13 meV per atom in nine of ten, but about one magnetic run in fifty ended in another state."}, "notes": ["The moments are spins alone, and a site's is that within a sphere whose radius is about 0.4 of its atom's shortest bond.", "A label such as Ni2 counts that element's sites, in the structure's order.", "Plain r²SCAN's moments in the antiferromagnetic metals that we tested were about right where the measured ones are large, but 1 to 2 μB too high where those are about 2 μB or less. Plain r²SCAN also gives moments, small or large, to many metals that have no magnetic order."], "caution": "Some of these results are doubtful; see the notes after them.", "structure": {"cell": {"a": 4.019, "c": 9.775}, "sites": [["Y", "2g", 0, 0.5, 0.256], ["Mn", "1a", 0, 0, 0], ["Ni", "1c", 0.5, 0.5, 0.5], ["Ni", "1d", 0, 0, 0.5], ["Ni", "2g", 0, 0.5, 0.8676], ["Ge", "1b", 0.5, 0.5, 0], ["Ge", "2g", 0, 0.5, 0.6298]], "relaxed_in": "r²SCAN", "starting_structure": "a calculated one from the Alexandria database"}, "values": {"magnetic_order": "antiferromagnetic", "kind_of_order_is_decided_in_this_method": true, "net_moment_μB_per_formula_unit": 0.0, "site_moments_μB": {"Mn": [3.58, -3.58], "Ni2": [0.12, -0.12]}, "list_of_orders": [{"order": "spins opposed in all of the Mn–Mn pairs at 3.97 Å and half at 10.02 Å", "energy_meV_per_magnetic_atom": -38}, {"order": "the ground state's order (spins opposed in all of the Mn–Mn pairs at 3.97 Å and none at 10.02 Å)", "energy_meV_per_magnetic_atom": -37}, {"order": "spins opposed in all of the Mn–Mn pairs at 3.97 Å and all at 10.02 Å", "energy_meV_per_magnetic_atom": -15.6}, {"order": "parallel spins on Mn with Ni1 and Ni2 opposed", "energy_meV_per_magnetic_atom": 0}]}, "ground_state": {"method": "r²SCAN", "program": "dft", "energy_above_hull_meV_per_atom": 26}, "notes_on_the_results": {"notes": ["By their coarse meshes of k-points, the list's energies can be several meV off.", "Spins are opposed in all of the Mn–Mn pairs at 4.02 Å and in none at 5.68 Å. The spins form alternating (110) layers, 2.8 Å apart.", "This is the lowest state found from eight collinear starts. The list's distances and energies, per Mn, are from rougher runs with fewer k-points, on the structure relaxed from parallel spins. With the two compared states relaxed and with the full k-points, this state lies 76 meV per Mn below the state whose large Mn spins are parallel. The order that is lowest in the list ends 1.1 meV per Mn above this one. The list leaves out further states, from +18.1 up.", "This order ends lower than in the list, after a relaxation that strains the crystal by up to 2.5% and shifts atoms by up to 0.05 Å."]}}